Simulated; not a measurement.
{"formula": "CoRh4Ir4", "space_group": "I4/mmm", "property": "a calculation that gave no result", "of": {"calculation": "magnetocrystalline anisotropy", "settings": {"functional": "r2SCAN", "self-consistent": false}}, "method": {"name": "magnetocrystalline anisotropy, for the crystal as relaxed in r²SCAN", "program": "dft"}, "notes": ["The remaining notes are on the crystal's structure and ground state.", "r²SCAN puts the magnetic metals Cr, Fe and Co too low in energy beside many of their compounds, so one that has been made can seem unstable, most of all where that element is among its competing phases.", "r²SCAN can give a metal moments that are too large, or that the real one lacks, and can choose the wrong order."], "structure": {"cell": {"a": 8.054, "c": 3.791}, "sites": [["Co", "2a", 0, 0, 0], ["Rh", "8i", 0.3291, 0, 0], ["Ir", "8h", 0.3346, 0.3346, 0]], "relaxed_in": "r²SCAN", "starting_structure": "a calculated one from the Alexandria database"}, "ground_state": {"method": "r²SCAN", "program": "dft", "energy_above_hull_meV_per_atom": 24, "magnetic_order": "antiferromagnetic"}, "notes_on_the_results": {"notes": ["The anisotropy is not settled, since the finest k-mesh gives K = 1.04 MJ/m³, but only to within about 0.80. Spin–orbit coupling is added to the collinear state by second variation. In r²SCAN the spin moments within atomic spheres are Co ±1.95, Rh ±0.03, Ir ±0.16 μB. The finest k-mesh has 6,750 points, with 139 empty bands and a smearing of 0.1 eV."]}, "run_times": {"this_calculation": ["r²SCAN single point with force-theorem magnetic anisotropy, 3 runs (18 atoms, 250 k-points, spin-polarised): from 1.8 min to 28 min (6,750-point k-mesh for the non-self-consistent bands) on 16 vCPUs (AMD EPYC), summing to 35 min.", "pymatgen, Ewald sums of magnetic dipoles: 2 s on 4 vCPUs (Intel Xeon).", "Together these used 9.3 vCPU-hours."]}}